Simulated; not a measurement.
{"formula": "Na2ZnCl4", "space_group": "Pnma", "property": "Bader charges", "method": {"name": "r²SCAN, with Bader's analysis of the density", "program": "our DFT code", "known_error": "In our tests on over 100 crystals, our DFT code's and VASP's mean charges of an element differed by 0.01 e in the median, and by about 0.3 e at most, in perchlorates, where our DFT code's match a calculation with all the electrons."}, "notes": ["A Bader charge is not an oxidation state: in a salt it's usually smaller, and in an alloy it also counts how the atoms share the space.", "Our own script averages the atoms' charges, and gives any maximum of the density on a bond between two like atoms of a non-metal or metalloid to those atoms.", "The remaining notes are on the crystal's structure and ground state.", "The gap of a halide in r²SCAN is typically 25 to 35% too narrow, by our tests."], "caution": "The crystal's structure or ground state is in some doubt; see the notes after the results.", "values": {"mean_charges_e": {"Na": 0.89, "Zn": 1.17, "Cl": -0.74}, "mean_basin_volumes_Å3": {"Na": 9.4, "Zn": 12.7, "Cl": 35.4}}, "structure": {"cell": {"a": 13.672, "b": 8.025, "c": 6.385}, "sites": [["Na", "4a", 0, 0, 0], ["Na", "4c", 0.23, 0.25, 0.4912], ["Zn", "4c", 0.4085, 0.25, 0.9116], ["Cl", "4c", 0.0623, 0.25, 0.7322], ["Cl", "4c", 0.4085, 0.25, 0.2626], ["Cl", "8d", 0.1656, 0.5255, 0.2595]], "relaxed_in": "r²SCAN", "starting_structure": "a calculated one from the Materials Project"}, "ground_state": {"method": "r²SCAN", "program": "our DFT code", "energy_above_hull_meV_per_atom": 0, "magnetic_order": "none"}, "notes_on_the_results": {"notes": ["The remaining notes are on the crystal's structure and ground state.", "Only estimates put some other structures of this formula higher, so one may still be lower. They rest partly on a stored DFT result in ABINIT's r²SCAN, shifted by a fit to the scale of our DFT code's r²SCAN, and partly on structures that a learned potential relaxed, and DFT didn't."]}, "run_times": {"this_property": ["Our DFT code, r²SCAN single point with Bader charges (28 atoms, 60 k-points): 12 s on 16 vCPUs (AMD EPYC)."]}}